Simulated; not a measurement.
{"formula": "BaTiO3", "space_group": "P6_3/mmc", "property": "point defect", "of": {"defect": "Ba vacancy", "site": ["Ba", "4f", "1/3", "2/3", 0.097]}, "method": {"name": "HSE06 supercell at one k-point, with the atoms held where r²SCAN left them after a search in PBEsol, and corrected for its size", "program": "VASP 6.6.1, with our DFT code for the band gap and the permittivities, and pydefect 0.10.1 for the correction"}, "notes": ["Only the nearest neighbours are listed, so longer bonds may be left out.", "In such a compound of Ti, HSE06's gap may be too wide as well as too narrow, and the levels' depths err with it.", "The remaining notes are on the crystal's structure and ground state.", "The crystal lies 8 meV per atom above another structure of this formula, a measured one (COD 9016624) in space group R3m.", "A real form can lie above another if it is made at high pressure or temperature. DFT can also misrank two forms, as r²SCAN puts rutile above anatase, and hcp Co above bcc.", "The gap in r²SCAN is typically 20 to 30% too narrow, by our tests."], "caution": "Some of these results are doubtful; see the notes after them.", "values": {"host_band_gap_eV": 3.32, "stable_charges": [2, -2], "transition_levels": [{"charges": "+2/-2", "above_valence_band_eV": 1.12, "below_conduction_band_eV": 2.2}]}, "structure": {"cell": {"a": 5.727, "c": 13.954}, "sites": [["Ba", "2b", 0, 0, 0.25], ["Ba", "4f", "1/3", "2/3", 0.097], ["Ti", "2a", 0, 0, 0], ["Ti", "4f", "1/3", "2/3", 0.6537], ["O", "6h", 0.5179, 0.0358, 0.25], ["O", "12k", 0.1652, 0.3304, 0.5806]], "relaxed_in": "r²SCAN", "starting_structure": "a measured one from the Crystallography Open Database"}, "ground_state": {"method": "r²SCAN", "program": "our DFT code", "energy_above_hull_meV_per_atom": 8, "magnetic_order": "none"}, "notes_on_the_results": {"notes": ["The perfect crystal gains by a distortion that a defect or a carrier set off in another calculation, so it is probably unstable at 0 K, and these numbers are for the undistorted form.", "Charges from +2 to −2 were calculated, in a supercell of 90 atoms whose images lie 9.9 Å apart. There, at one mean-value k-point, away from Γ, VASP relaxed 31 defect structures with PBEsol, and then, with r²SCAN, the best at each charge that the defect held. A relaxation stops, often at its first step in the second functional, once it is predicted to gain under 4 meV more in the first or 8 meV in the second, and that gain is counted. One that runs out of steps may have up to 50 meV left. The size correction (after Kumagai and Oba) uses a static permittivity taken as 121 to over 200 by axis. In our DFT code's perturbation theory with r²SCAN a polar vibration is imaginary, at 123i cm⁻¹, so the crystal has no static permittivity of its own, and that vibration is taken as real and very soft. Of two sites it is on the one that is lowest at a charge of −2, by 0.17 eV in PBEsol. Its other charges were started only there, and on another site its levels may differ.", "VASP then ran HSE06 on five of the defect's structures and on the perfect cell, with the atoms held. Those are the states that were stable in r²SCAN or might become so, and the hybrid hasn't tested any other charge. The valence-band top is the perfect cell's highest level, moved by r²SCAN's step from its k-point to the true top, and the gap of 3.3 eV is HSE06's by our DFT code.", "As the Fermi level rises through the gap, the defect's charge goes from +2 to −2. (+2/−2) lies 1.12 eV above the valence-band top and 2.20 eV below the conduction-band bottom. It takes more than one electron at once (negative U), and there the charge +1 lies 0.14 eV higher, 0 lies 0.54 eV higher and −1 lies 0.39 eV higher.", "Counting from the valence-band top, the study from r²SCAN's energies, in the same gap, has (+2/−2) at 1.00 eV.", "At a charge of −2, its 12 nearest O (at first 2.81 to 2.99 Å away) move about 0.05 Å outwards, and its 3 nearest Ti (at first 3.40 Å away) move about 0.2 Å inwards. At a charge of +2, one O atom nearby moves 1.9 Å towards the site, and then has 2 O at 1.47 Å.", "At a charge of +1, HSE06 leaves a force of 1.3 eV/Å, net of any in the perfect cell, on an atom of a localised state that misses being stable by 0.14 eV, so that state might gain up to some tenths of an eV by relaxing.", "At a charge of +2 at least one starting structure didn't settle, or rearranged the whole cell, and is left out. At a charge of 0 or above, the vacancy's holes can bond the anions around it in many ways. So further starting structures brought those anions together, or moved one towards the empty site. The most promising new structures, if any, were also relaxed in r²SCAN, and count where it finds them clearly lower. A still lower one isn't ruled out."], "on_the_method": {"known_error": "This sort of defect wasn't checked systematically, but donors' levels deeper than 0.1 eV were 0.3 eV from measured ones on average, and anion vacancies' 0.5 eV."}}, "run_times": {"this_property": ["Our DFT code, r²SCAN single point (30 atoms, 32 k-points): 21 s on 4 vCPUs (Intel Xeon Platinum 8488C).", "Our DFT code, HSE06 single point (30 atoms, 32 k-points): 66 s on 16 vCPUs (AMD EPYC).", "Our DFT code, r²SCAN single point with band energies (30 atoms, 75 k-points, bands at 4 k-points): 23 s on 4 vCPUs (Intel Xeon 6975P-C).", "Our DFT code, r²SCAN DFPT Γ-point phonons, permittivity and Born charges with their ground state (30 atoms, 50 k-points, further k-points of its own for the field's response): 1.8 min on 16 vCPUs (AMD EPYC).", "pydefect, finite-size charge corrections, 34 runs: 2 to 6 s each on 4 vCPUs, summing to 89 s.", "Its runs, timed or not, include those on the perfect crystal, and the semilocal search for the defect's structures."]}}